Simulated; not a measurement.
{"formula": "TiOBr", "space_group": "Pmmn", "property": "relaxed structure and ground state", "method": {"name": "r²SCAN+D3", "program": "dft", "in_general": "The crystal is relaxed with density functional theory in a plane-wave PAW code, using r²SCAN+D3, with spin. That is r²SCAN, a meta-GGA functional, with the D3(BJ) correction for dispersion forces. DFT starts from a learned potential's guess (PET-MAD or PET-OMat) where that lies near the starting structure, and from the starting structure too where the guess goes far. A few collinear magnetic orders are tried wherever a moment survives, and the relaxation keeps the starting symmetry unless such an order lowers it. All this is at 0 K, for perfectly ordered crystals, without zero-point energy, spin–orbit coupling or a Hubbard U. D3 adds an attraction between pairs of atoms, whose strength goes by their elements and their numbers of neighbours. It is used with Becke–Johnson damping and without its three-body term. D4 has one, but its pair terms differ too, since they depend on charges and have other fitted numbers. In the binding between layers, chains or molecules, that difference outweighed the triples in about half of 38 crystals that we compared. For some elements the pairs' strength can change abruptly with the number of neighbours, which put steps of up to 75 meV per atom in the energies of their measured crystals as we scaled the cells. Such steps turned up with Cr, Mn, Fe, Co, Ni, Ge, Mo, Tc, Ru, Pd, In, Sn, W, Re, Tl and Pb, though seldom with some of them."}, "caution": "Some of these results are doubtful; see the notes after them.", "structure": {"origin_choice": 2, "cell": {"a": 3.483, "b": 3.764, "c": 8.509}, "sites": [["Ti", "2a", 0.25, 0.25, 0.1109], ["O", "2b", 0.25, 0.75, 0.0514], ["Br", "2b", 0.25, 0.75, 0.6712]], "relaxed_in": "r²SCAN+D3", "starting_structure": "a measured one from the Crystallography Open Database", "before_relaxation": {"space_group": "Pmmn", "origin_choice": 2, "cell": {"a": 3.487, "b": 3.787, "c": 8.529}, "sites": [["Ti", "2a", 0.25, 0.25, 0.1108], ["O", "2b", 0.25, 0.75, 0.055], ["Br", "2b", 0.25, 0.75, 0.672]]}}, "values": {"volume_Å3_per_atom": 18.59, "density_g_per_cm3": 4.28, "formation_energy_eV_per_atom": -2.391, "band_gap_eV": 0.29, "least_direct_gap_eV": 0.35, "magnetic_order": "antiferromagnetic", "net_spin_moment_μB_per_formula_unit": 0.0, "largest_atomic_spin_moment_μB": 0.65}, "measured": ["Measured at an unlisted temperature: a = 3.487 Å, b = 3.787 Å and c = 8.529 Å (Zeitschrift für anorganische und allgemeine Chemie 387, 137, 1972; COD 1523160). The relaxed volume is 0.9% smaller. In the measured cell, the relaxed fractional coordinates put every atom within 0.04 Å of its measured place."], "notes_on_the_results": {"notes": ["Relaxed TiOBr: space group Pmmn, 6 atoms in the primitive cell, 18.59 Å³ per atom, 4.28 g/cm³", "Neighbours: Ti has 4 O (2 at 1.95 and 2 at 2.22 Å, the nearest two 150° apart) and 2 Br at 2.54 Å [TiO₄Br₂ octahedron, uneven bonds, angles 81 to 103°]. O has 4 Ti (2 at 1.95 and 2 at 2.22 Å, the nearest two 150° apart). Br has 2 Ti at 2.54 Å (86° apart). The shortest Ti–Ti distance is 3.18 Å.", "The strongest bonds, judged by their lengths, form layers, and the shortest contact between those is Br–Br at 3.88 Å.", "DFT ends in this structure from the starting structure. From a learned potential's guess it ends in another form, which isn't clearly lower.", "Formation energy: −2.391 eV per atom, from ω-Ti (space group P6/mmm; r²SCAN+D3 puts this form 22 meV per atom lower than hcp Ti), O₂ molecules and solid Br₂ (space group Cmce).", "Magnetism: antiferromagnetic, with no net moment. Spins are opposed in half of the Ti–Ti pairs at 3.18 Å and in all at 3.48 Å. The spins form alternating (102) layers, 2.7 Å apart. The pairs that O bridges at over 140° are Ti–O–Ti at 3.76 Å (150°), all parallel. The moments within atomic spheres, whose radii are about 0.4 of each atom's shortest bond and so grow with it, are Ti ±0.65 μB.", "This is the lowest state found from ten collinear starts. On the structure relaxed from parallel spins, rougher runs with fewer k-points give the states these energies in meV per Ti, by the share of Ti–Ti pairs that are opposed: this order (half at 3.16 Å, all at 3.54 Å, none at 3.77 Å and 1/3 at 7.07 Å), −5.3; half at 3.16 Å, all at 3.54 Å, half at 3.77 Å and 1/3 at 7.07 Å, −4.8; half at 3.16 Å, all at 3.54 Å, all at 3.77 Å and 1/3 at 7.07 Å, −3.8; 1/4 at 3.16 Å, half at 3.54 Å, half at 3.77 Å and 5/6 at 7.07 Å, −2.0; parallel, 0. With each relaxed and with the full k-points, this state lies 13.9 meV per Ti below parallel spins. The list leaves out further states, from +0.3 up.", "Band gap (r²SCAN+D3): 0.29 eV, indirect. The least direct gap is 0.35 eV. That is in the zone of the magnetic cell, which is twice as large as the crystal's primitive cell and folds its bands."]}, "run_times": {"this_calculation": ["r²SCAN+D3 single point, 29 runs: from 4 s (6 atoms, 168 k-points, light settings) to 15 s (6 atoms, 168 k-points, spin-polarised, light settings) on 4 vCPUs (AMD EPYC), summing to 3.7 min.", "r²SCAN+D3 single point, 3 runs (24 atoms, spin-polarised, light settings): from 6 s (54 k-points) to 18 s (48 k-points) on 16 vCPUs (AMD EPYC), summing to 32 s.", "r²SCAN+D3 relaxation, 3 runs (6 atoms): from 9 s (144 k-points, spin-polarised, 6 steps) to 16 s (336 k-points, 9 steps) on 4 vCPUs (AMD EPYC), summing to 38 s.", "r²SCAN+D3 relaxation, 13 runs: from 9 s (6 atoms, 336 k-points, spin-polarised, 6 steps) to 26 s (12 atoms, 384 k-points, spin-polarised, 4 steps) on 16 vCPUs, summing to 4.0 min.", "r²SCAN+D3 single point with band energies, 3 runs (12 atoms, 400 k-points, spin-polarised): from 10 s (bands at 26 k-points) to 30 s (bands at 169 k-points) on 16 vCPUs (AMD EPYC), summing to 55 s.", "s-dftd3, D3 dispersion energies at several volumes (6 atoms): 1 s on 4 vCPUs (AMD EPYC).", "Together these used 1.8 vCPU-hours."]}}